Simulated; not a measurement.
{"formula": "NH4VP2O7", "space_group": "P2_1/c", "property": "refractive index and optical absorption", "method": {"name": "r²SCAN+U by independent particles, moved to HSE06's gap, without excitons, local fields, phonons or spin–orbit coupling", "program": "dft", "known_error": "We have no test on magnets, and in our tests on 54 other crystals with direct gaps over 1.2 eV, it missed the refractive index measured below the gap by 3% on average."}, "notes": ["The onsets share the error of HSE06's gap. In our tests on seven magnetic oxides of Ti or V, HSE06's gap was 0.9 to 2.2 eV wider than the measured one.", "The remaining notes are on the crystal's structure and ground state.", "In our tests on oxides, the gap in r²SCAN with a U missed measured ones by 0.5 eV on average, and was about as often too wide as too narrow.", "r²SCAN+U can choose the wrong magnetic order, or give one to a crystal that really has none."], "caution": "Some of these results are doubtful; see the notes after them.", "structure": {"cell": {"a": 7.472, "b": 10.155, "c": 8.264, "beta": 106.15}, "sites": [["N", "4e", 0.1861, 0.176, 0.0553], ["H", "4e", 0.1131, 0.2595, 0.0119], ["H", "4e", 0.201, 0.1235, 0.9545], ["H", "4e", 0.1101, 0.1194, 0.1164], ["H", "4e", 0.3162, 0.3029, 0.6362], ["V", "4e", 0.2384, 0.6036, 0.2585], ["P", "4e", 0.1337, 0.5977, 0.8293], ["P", "4e", 0.4391, 0.6319, 0.6875], ["O", "4e", 0.0021, 0.5016, 0.2751], ["O", "4e", 0.0887, 0.7361, 0.7575], ["O", "4e", 0.146, 0.5927, 0.0138], ["O", "4e", 0.3207, 0.6078, 0.5095], ["O", "4e", 0.3349, 0.5578, 0.8093], ["O", "4e", 0.3689, 0.0695, 0.7716], ["O", "4e", 0.4561, 0.7235, 0.2391]], "relaxed_in": "r²SCAN+U (U = 1 eV on V)", "starting_structure": "a calculated one from the Materials Project"}, "values": {"refractive_index_at_long_wavelengths": 1.65, "electronic_permittivity": 2.71, "refractive_index_at_589_nm": 1.67, "refractive_index_at_589_nm_by_polarisation": {"at 13° from a": 1.63, "along b": 1.68, "at 30° from c": 1.69}, "birefringence_at_long_wavelengths": 0.049, "birefringence_at_589_nm": 0.058, "abbe_number": 38, "onset_of_direct_absorption_at_1_per_μm_eV": 3.28, "onset_above_band_gap_eV": 0.08, "onset_of_direct_absorption_at_10_per_μm_eV": 5.3, "direct_absorption_at_589_nm_per_μm": 0, "efficiency_of_an_ideal_solar_cell_0.5_μm_thick_by_direct_absorption_percent": 2.0}, "ground_state": {"method": "r²SCAN+U", "program": "dft", "energy_above_hull_meV_per_atom": 0, "magnetic_order": "ferromagnetic", "kind_of_order_is_decided_in_this_method": false}, "notes_on_the_results": {"notes": ["Every transition is moved up by 1.67 eV, which makes the least direct gap 3.22 eV, as in HSE06. The band gap in HSE06 is 3.19 eV, and without phonons nothing is absorbed between the two.", "The transition across r²SCAN+U's least direct gap, at Γ, is forbidden or nearly so: its Kane energy 2|p|²/m is under 0.01 eV. No transition at that point up to 3.0 eV higher has a mean Kane energy of 1 eV.", "Some polarisation reaches 1 per μm at 3.26 eV, and at 3.42 eV all of them do, a spread of 0.16 eV. The first polarisation lies nearly perpendicular to the ab plane and the last at 43° from a, 51° apart. In between, the strongest absorption falls back to 1.8 per μm, at 3.39 eV.", "Up to 10 eV, the mean ε₂, smoothed by 0.1 eV, has 5 peaks, of which the lowest in energy and the most prominent are 0.30 at 3.5 eV, 0.91 at 5.5 eV, 0.89 at 6.8 eV and 1.7 at 8.7 eV.", "Sunlight (AM1.5G) offers 1.1 mA/cm² above the band gap of 3.19 eV, of which a film 500 nm thick on a mirror, with no reflection at its front, absorbs 0.8. With only the radiative loss of a perfect absorber with that gap, a film's efficiency would be 2.0%. That is as uncertain as the absorption near the edge.", "The shift exceeds the gap that it corrects, so the strength of the absorption near the edge is uncertain. Where that absorption is strong, the index is uncertain too, even at long wavelengths. In a magnet one shift for all transitions is crude, and those within an ion's own shell, which colour many such crystals, are missing.", "The remaining notes are on the crystal's structure and ground state.", "The magnetic order is undecided, since the lowest states are too close to rank with confidence.", "The gap depends on the order: in r²SCAN+U and on the same k-points, another state, with opposed spins and no net moment, has a gap that is 0.07 eV wider."]}, "run_times": {"this_property": ["HSE06 single point with band energies (60 atoms, 12 k-points, bands at 9 k-points, spin-polarised): 1.7 min on 32 vCPUs (AMD EPYC).", "r²SCAN+U single point with independent-particle optics (60 atoms, 72 k-points, 318 bands, k·p interpolation between the k-points, spin-polarised): 2.9 min on 16 vCPUs (AMD EPYC).", "r²SCAN+U single point with independent-particle optics (60 atoms, 72 k-points, 1 k-point for the optics, 98 empty bands, spin-polarised): 3.1 min on 16 vCPUs (AMD EPYC).", "Together these used 2.5 vCPU-hours."]}}